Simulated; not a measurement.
{"formula": "Sc5Ge2Bi", "space_group": "I4/mcm", "property": "relaxed structure and formation energy", "method": {"name": "r²SCAN", "program": "our DFT code", "known_error": "On alloys and other crystals with few anions or none in our tests, it missed measured formation enthalpies by 0.05 eV per atom and volumes by 1.5% on average. Its competing phases and elements may have used any of our builds. Put on one zero, their energies agreed within 0.13 meV per atom in nine of ten, but about one magnetic run in fifty ended in another state."}, "notes": ["A learned potential took the relaxation's first steps, and DFT finished it. No distortion of lower symmetry was looked for, except any that an order of spins or orbitals brings, so the crystal may be unstable against one.", "The values with spin–orbit coupling rest on a further run, with no atom moved and the spins started along c. All the others leave it out. In our tests on six compounds, our DFT code and VASP differed by 0.01 eV per atom on average in the coupling's effect on the formation energy.", "The hull is built from a list of measured and predicted phases of these elements, in the same method. Most of those were relaxed by a learned potential and then loosely by DFT, which in a few left the potential's cell as it was.", "In our tests the cohesive energies of 22 transition metals missed by 0.4 eV per atom on average, and a compound carries its elements' errors in proportion.", "Without spin–orbit coupling, which lowers free atoms of Tl, Pb, Bi and Po, the cohesive energy is too high.", "The states at the Fermi level are averaged over about 0.1 eV.", "A label such as Sc1 counts that element's sites, in the structure's order.", "The formation energy is relative to hcp Sc (ferromagnetic in r²SCAN, unlike the real metal; the moments lower that metal by about 40 meV per Sc atom), diamond Ge and rhombohedral Bi.", "Our list of phases has no other structure of this formula, so none was compared.", "r²SCAN can give a metal moments that are too large, or that the real one lacks, and can choose the wrong order."], "structure": {"cell": {"a": 7.368, "c": 12.804}, "sites": [["Sc", "4c", 0, 0, 0], ["Sc", "16l", 0.1543, 0.6543, 0.1407], ["Ge", "8h", 0.3513, 0.8513, 0], ["Bi", "4a", 0, 0, 0.25]], "relaxed_in": "r²SCAN", "before_relaxation": {"source": "a calculated one from the Alexandria database", "space_group": "I4/mcm", "cell": {"a": 7.411, "c": 12.754}, "sites": [["Sc", "4c", 0, 0, 0], ["Sc", "16l", 0.1525, 0.6525, 0.1409], ["Ge", "8h", 0.3508, 0.8508, 0], ["Bi", "4a", 0, 0, 0.25]]}}, "values": {"formation_energy_eV_per_atom": -0.809, "energy_above_hull_meV_per_atom": 46, "cohesive_energy_eV_per_atom": 4.58, "band_gap_eV": 0.0, "states_at_fermi_level_per_eV_per_atom": 0.69, "unenhanced_sommerfeld_coefficient_mJ_per_K2_per_mol_of_atoms": 1.62, "density_g_per_cm3": 5.53, "volume_Å3_per_atom": 21.72, "magnetic_order": "ferromagnetic", "kind_of_order_is_decided_in_this_method": true, "net_moment_μB_per_formula_unit": 1.98, "formation_energy_with_spin_orbit_eV_per_atom": -0.797, "band_gap_with_spin_orbit_eV": 0.0, "states_at_fermi_level_with_spin_orbit_per_eV_per_atom": 0.69, "dimensions_of_bonding": 3, "is_polar": false, "nearest_neighbours_Å": {"Sc–Ge": 2.73, "Sc–Bi": 3.12}, "neighbours": {"Sc1": "4 Ge at 2.81 Å, 2 Bi at 3.20 Å and 8 Sc at 3.32 Å", "Sc2": "3 Ge (1 at 2.73 and 2 at 2.87 Å), 2 Bi at 3.12 Å and 7 Sc at 3.22 to 3.61 Å", "Ge": "8 Sc (2 at 2.73, 2 at 2.81 and 4 at 2.87 Å) and 1 Ge at 3.10 Å", "Bi": "10 Sc (8 at 3.12 and 2 at 3.20 Å)"}, "lowest_mixture_of_other_formulas": [{"formula": "Sc5Ge3", "space_group": "P6_3/mcm", "share_of_atoms": 0.5, "formation_energy_eV_per_atom": -0.919, "structure_is_from": "the Materials Project"}, {"formula": "Sc5GeBi2", "space_group": "Pnma", "share_of_atoms": 0.5, "formation_energy_eV_per_atom": -0.79, "structure_is_by_analogy": true}], "energy_above_that_mixture_meV_per_atom": 46}, "run_times": {"relaxation_and_ground_state": ["The learned potential PET-MAD, first guess at the structure, which DFT may not use (16 atoms): 11 s on 4 vCPUs (AMD EPYC).", "Our DFT code, r²SCAN single point, 5 runs (16 atoms): from 6 s (5×5×5 k-mesh, light settings) to 35 s (5×5×5 k-mesh, spin-polarised, light settings) on 4 vCPUs, summing to 1.7 min.", "Our DFT code, r²SCAN single point, 15 runs (spin-polarised): from 14 s (16 atoms, 245 k-points) to 76 s (32 atoms, 128 k-points) on 16 vCPUs (AMD EPYC), summing to 9.3 min.", "Our DFT code, r²SCAN relaxation, 2 runs (spin-polarised, 5 steps): 19 s (16 atoms, 5×5×5 k-mesh) and 2.0 min (32 atoms, 128 k-points) on 16 vCPUs (AMD EPYC).", "Our DFT code, r²SCAN single point with band energies (16 atoms, 256 k-points, bands at 70 k-points, spin-polarised): 37 s on 16 vCPUs (AMD EPYC).", "Our DFT code, r²SCAN single point with density of states (16 atoms, 75 k-points, 600-point k-mesh for the density of states, spin-polarised): 22 s on 16 vCPUs (AMD EPYC).", "Our DFT code, r²SCAN+SOC single point with density of states (16 atoms, 75 k-points, 600-point k-mesh for the density of states): 55 s on 16 vCPUs (AMD EPYC).", "Together these used 3.7 vCPU-hours."]}}